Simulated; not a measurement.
{"formula": "Ga2Sn2S5", "space_group": "Pna2_1", "property": "elastic stiffness", "method": {"name": "r²SCAN, from the stresses under strains of about 1% with the atoms relaxed, at 0 K", "program": "dft", "known_error": "In our tests of r²SCAN on semiconductors and insulators without moments, the bulk modulus was typically 6% from the measured one (167 crystals), and the shear modulus 4%, mostly too high (57)."}, "notes": ["The constants are the independent ones, in Voigt's notation, with x along a and y in the plane of a and b.", "The first three moduli are a polycrystal's, as Hill's means of Reuss's and Voigt's bounds, and they give the sound speeds and the Debye temperature. The hydrostatic bulk modulus is a single crystal's, in the limit of zero pressure. The minimum conductivity is Cahill's estimate of what vibrations alone would carry in the same solid fully disordered, at high temperature, and isn't the crystal's.", "An elastically stable crystal can still have unstable vibrations.", "The values leave out spin–orbit coupling.", "The remaining notes are on the crystal's structure and ground state.", "The gap in r²SCAN is typically 20 to 30% too narrow, by our tests."], "structure": {"cell": {"a": 12.554, "b": 6.328, "c": 10.973}, "sites": [["Ga", "4a", 0.1815, 0.1546, 0], ["Ga", "4a", 0.2307, 0.6471, 0.1663], ["Sn", "4a", 0.0215, 0.4469, 0.5256], ["Sn", "4a", 0.0377, 0.0496, 0.297], ["S", "4a", 0.0059, 0.1438, 0.0588], ["S", "4a", 0.0597, 0.6469, 0.2416], ["S", "4a", 0.1736, 0.9802, 0.8157], ["S", "4a", 0.2131, 0.4904, 0.6424], ["S", "4a", 0.228, 0.4956, 0.9799]], "relaxed_in": "r²SCAN", "starting_structure": "a measured one from the Crystallography Open Database"}, "values": {"bulk_modulus_GPa": 27.2, "shear_modulus_GPa": 16.7, "young_modulus_GPa": 41.6, "poisson_ratio": 0.24, "elastically_stable": true, "elastic_constants_GPa": {"C11": 58.1, "C12": 8.5, "C13": 14.6, "C22": 50.1, "C23": 19.4, "C33": 51.8, "C44": 25.9, "C55": 12.6, "C66": 10.8}, "density_g_per_cm3": 4.09, "hydrostatic_bulk_modulus_GPa": 27.1, "bulk_modulus_bounds_GPa": [27.1, 27.2], "shear_modulus_bounds_GPa": [15.7, 17.7], "universal_anisotropy_index": 0.64, "bulk_over_shear_modulus": 1.63, "young_moduli_along_x_y_z_GPa": [53.8, 42.7, 42.0], "linear_compressibilities_along_x_y_z_per_TPa": [12.5, 13.7, 10.6], "longitudinal_sound_speed_km_per_s": 3.47, "transverse_sound_speed_km_per_s": 2.02, "mean_sound_speed_km_per_s": 2.24, "debye_temperature_K": 231, "minimum_lattice_thermal_conductivity_W_per_m_K": 0.5}, "measured": ["Measured: density 4.23 g/cm³ (orthorhombic, calculated from X-ray cell).", "Measured: density 4.23 g/cm³ (orthorhombic, from X-ray cell)."], "ground_state": {"method": "r²SCAN", "program": "dft", "energy_above_hull_meV_per_atom": 0, "magnetic_order": "none"}, "run_times": {"this_property": ["r²SCAN relaxation in a fixed cell for the elastic constants, 6 runs (36 atoms, 24 k-points): from 2.4 min to 6.5 min (both of those: 6 steps) on 4 vCPUs, summing to 21 min.", "r²SCAN relaxation in a fixed cell for the elastic constants (36 atoms, 24 k-points, 6 steps): 54 s on 16 vCPUs (AMD EPYC).", "Together these used 99 vCPU-minutes."]}}